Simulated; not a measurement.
{"material": "P6/mmm YCu₅(0001) on Fm-3m AcH₂(111)", "family": "joints between two conductors", "design": {"substrate": "AcH2", "film": "YCu5", "fit": 1}, "method": "One abrupt interface between two stoichiometric slabs in vacuum, at 0 K, with the film strained to the substrate. Indices are on the axes of each space group's standard setting. Each crystal was relaxed beforehand in r²SCAN+rVV10 in VASP. The learned potential PET-MAD ranked its faces and endings, and with D3 chose the arrangement, and but for magnetic metals and some other magnets set the film's thinning and inner displacements and each slab's far face, which DFT holds as they are. r²SCAN+rVV10 in our DFT code (PAW, 480 eV, dipole correction) relaxed up to 6 Å on each side of the interface, and the same atoms of each slab alone, for up to three pairs of endings. The values are those of the pair with the highest work of separation less the cost of its two cuts, which is the potential's less what the bare slabs gain in DFT.", "check_against_measurements": {"summary": "The works were compared with published values for 30 pairs. The 6 pairs of solid elements, whose values rest on estimated surface energies, were 0.27 J/m² off (root mean square), but the 24 of a metal on a carbide, nitride or boride, mostly measured as liquid drops and then raised by 28% (the median by which the solid metals' calculated surface energies exceed their liquids' measured surface tensions), were 1.3 J/m² too high on average, and their differences hardly beat predicting none (1.15 against 1.26 J/m²). The work functions of 41 faces, nearly all of elements, were 0.31 eV off, and 0.11 eV too low on average. Works between other compounds, and the distance, are unchecked. About a fifth of the library was added after this comparison: most of its magnets, ordered alloys and semimetals, every crystal of over 24 atoms, and those with Pr, Nd or a noble gas.", "properties": {"work of separation": {"bar": "missed, with an error in a change of 1.18 J/m², against a bar of 0.45 and 1.44 for predicting no change", "least_change_taken_as_resolved": "1.45 J/m²"}, "contact potential": {"bar": "missed, with an error in a change of 0.41 eV, against a bar of 0.30 and 0.82 for predicting no change", "least_change_taken_as_resolved": "0.45 eV"}}}, "warnings": ["Nothing tests how far the two crystals would react in time, or whether this interface could be grown. Other faces, endings or oxygen contents can give very different values."], "caution": "Some of these results are doubtful; see the notes after them.", "substrate": {"formula": "AcH2", "space_group": "Fm-3m", "lattice_lengths_A": [5.901, 5.901, 5.901], "face": "(111)", "cells_in_the_ending": 1, "outer_planes_before_relaxing": "H, Ac at 0.9 Å, H at 1.7 Å", "on_the_relaxed_bare_face": "each element's outermost atom lies at a depth of 0.0 Å for H and 1.0 Å for Ac", "bare_work_function_eV": 2.33}, "film": {"formula": "YCu5", "space_group": "P6/mmm", "lattice_lengths_A": [4.995, 4.995, 4.01], "face": "(0001)", "cells_in_the_ending": 1, "outer_planes_before_relaxing": "Cu₃, YCu₂ at 2.0 Å", "on_the_relaxed_bare_face": "each element's outermost atom lies at a depth of 0.0 Å for Cu and 1.9 Å for Y", "note": "The lattice lengths are the unstrained crystal's, and the bare levels the strained film's.", "bare_work_function_eV": 4.67}, "fit": "3 cells of YCu₅(0001) on 4 of AcH₂(111), with [01-10] along [10-1], in 60.3 Å² and 102 atoms; the film is strained by −3.5% and −3.5% in the plane and +2.9% along its normal", "values": {"work_of_separation_J_per_m2": 2.0, "shortest_distance_across_A": 1.72, "contact_potential_eV": 2.33}, "standard_errors": {}, "definitions": {"work_of_separation_J_per_m2": "The energy to part the interface into two relaxed slabs, with the film still strained.", "shortest_distance_across_A": "The shortest distance between an atom of the substrate and one of the film.", "contact_potential_eV": "The film's work function less the substrate's, on the bare faces that join."}, "search": ["the learned potential PET-MAD, with D3's dispersion, relaxed 32 placings of 2 pairs of endings, and has a work of separation of 2.33 J/m² for this one", "AcH₂ ends, before relaxing and in one cell of its face, in H, Ac at 0.9 Å, H at 1.7 Å", "YCu₅ ends, before relaxing and in one cell of its face, in Cu₃, YCu₂ at 2.0 Å"], "other_endings": ["in the same DFT with YCu₅ ending in YCu₂, Cu₃ at 2.0 Å, which ranks 0.35 J/m² behind: contact potential +2.00 eV and work of separation 1.63 J/m², with a bare work function of 4.33 eV for YCu₅ and Cu–H nearest across (its joined cell's furthest atom, of Y, moved 0.53 Å)"], "bonding": "shortest distance across 1.72 Å (Cu–H, the film's atom first); contacts within 1.17 times their covalent radii and 0.7 Å of both atoms' shortest: Cu–H 5.0 per nm² at 1.72–1.75 Å, Cu–Ac 19.9 per nm² at 2.88–3.54 Å", "structure": {"cell_A": [[8.346, 0.0, 0.0], [-4.173, 7.228, 0.0], [0.0, 0.0, 38.4]], "symbols": "H Ac H H Ac H H Ac H H Ac H H Ac H H Ac H H Ac H H Ac H H Ac H H Ac H H Ac H H Ac H H Ac H H Ac H H Ac H H Ac H Y Cu Cu Cu Cu Cu Y Cu Cu Cu Cu Cu Y Cu Cu Cu Cu Cu Y Cu Cu Cu Cu Cu Y Cu Cu Cu Cu Cu Y Cu Cu Cu Cu Cu Y Cu Cu Cu Cu Cu Y Cu Cu Cu Cu Cu Y Cu Cu Cu Cu Cu", "substrate_atoms": 48, "positions_from_the_learned_potential_A": [[-0.01, 2.42, 7.35], [8.34, 0.0, 8.1], [2.07, 1.21, 8.92], [0.0, 0.01, 10.59], [2.09, 1.21, 11.47], [0.0, 2.41, 12.27], [2.09, 1.2, 13.98], [0.0, 2.4, 14.78], [4.17, 7.22, 15.6], [0.01, 2.4, 17.31], [4.18, 7.18, 18.17], [2.05, 1.22, 18.88], [-2.09, 6.03, 7.35], [6.25, 3.62, 8.1], [-0.02, 4.82, 8.92], [-2.08, 3.62, 10.59], [0.0, 4.82, 11.47], [-2.09, 6.02, 12.27], [-0.0, 4.82, 13.98], [-2.06, 6.03, 14.78], [6.25, 3.61, 15.6], [-2.03, 6.04, 17.32], [6.24, 3.62, 18.17], [0.01, 4.76, 18.88], [4.17, 2.42, 7.35], [4.17, 0.0, 8.1], [6.24, 1.21, 8.92], [4.18, 0.01, 10.59], [6.26, 1.21, 11.47], [4.17, 2.41, 12.27], [6.26, 1.2, 13.98], [4.17, 2.38, 14.79], [-0.0, 7.22, 15.7], [4.19, 2.35, 17.32], [0.01, 7.21, 18.37], [6.31, 1.22, 18.88], [2.08, 6.03, 7.35], [2.08, 3.62, 8.1], [4.16, 4.82, 8.92], [2.09, 3.62, 10.59], [4.17, 4.82, 11.47], [2.09, 6.02, 12.27], [4.17, 4.82, 13.98], [2.07, 6.03, 14.78], [2.09, 3.61, 15.6], [2.05, 6.04, 17.32], [2.13, 3.62, 18.17], [4.18, 4.8, 18.47], [0.03, 7.22, 31.02], [-1.36, 4.81, 31.05], [-2.75, 7.22, 31.05], [-4.14, 7.22, 29.0], [-2.05, 3.61, 29.0], [-2.05, 6.01, 29.0], [0.04, 7.22, 26.97], [-1.36, 4.81, 26.94], [-2.75, 7.22, 26.94], [0.03, 0.0, 24.89], [-2.05, 3.6, 24.89], [-2.04, 6.02, 24.91], [0.03, 7.22, 22.47], [-1.29, 4.88, 22.89], [1.52, 0.02, 22.89], [-4.14, 7.2, 21.06], [-2.08, 3.62, 21.06], [-2.1, 5.99, 20.79], [0.03, 2.4, 31.02], [2.82, 7.22, 31.05], [5.6, 2.4, 31.05], [4.21, 2.4, 29.0], [2.12, 6.02, 29.0], [6.29, 1.2, 29.0], [0.04, 2.4, 26.97], [2.82, 7.22, 26.94], [5.6, 2.4, 26.94], [4.21, 2.39, 24.91], [2.11, 6.02, 24.91], [6.29, 1.2, 24.93], [0.04, 2.41, 22.75], [6.9, 0.02, 22.89], [5.58, 2.31, 22.89], [4.2, 2.45, 20.79], [2.16, 5.99, 20.78], [6.34, 1.23, 20.61], [4.2, 4.81, 31.02], [2.82, 2.4, 31.05], [1.42, 4.81, 31.05], [0.03, 4.81, 29.0], [2.12, 1.2, 29.0], [2.12, 3.61, 29.0], [4.21, 4.81, 26.97], [2.82, 2.4, 26.94], [1.42, 4.81, 26.94], [0.03, 4.81, 24.93], [2.12, 1.2, 24.93], [2.11, 3.6, 24.89], [4.21, 4.81, 22.89], [2.84, 2.31, 22.89], [1.35, 4.88, 22.89], [0.03, 4.75, 20.61], [2.07, 1.23, 20.61], [2.14, 3.62, 21.06]], "relaxed_positions_A": [[-0.01, 2.42, 7.35], [8.34, 0.0, 8.1], [2.07, 1.21, 8.92], [0.0, 0.01, 10.59], [2.09, 1.21, 11.47], [0.0, 2.41, 12.27], [2.09, 1.2, 13.98], [0.0, 2.41, 14.83], [4.18, 7.23, 15.65], [0.02, 2.4, 17.38], [4.19, 7.19, 18.22], [2.06, 1.22, 18.91], [-2.09, 6.03, 7.35], [6.25, 3.62, 8.1], [-0.02, 4.82, 8.92], [-2.08, 3.62, 10.59], [0.0, 4.82, 11.47], [-2.09, 6.02, 12.27], [0.0, 4.82, 13.98], [-2.06, 6.04, 14.83], [6.27, 3.61, 15.65], [-2.0, 6.06, 17.36], [6.24, 3.63, 18.22], [0.01, 4.76, 18.92], [4.17, 2.42, 7.35], [4.17, 0.0, 8.1], [6.24, 1.21, 8.92], [4.18, 0.01, 10.59], [6.26, 1.21, 11.47], [4.17, 2.41, 12.27], [6.26, 1.2, 13.98], [4.17, 2.37, 14.83], [-0.0, 7.23, 15.75], [4.18, 2.32, 17.36], [0.01, 7.22, 18.36], [6.32, 1.23, 18.92], [2.08, 6.03, 7.35], [2.08, 3.62, 8.1], [4.16, 4.82, 8.92], [2.09, 3.62, 10.59], [4.17, 4.82, 11.47], [2.09, 6.02, 12.27], [4.17, 4.82, 13.98], [2.06, 6.04, 14.83], [2.09, 3.61, 15.65], [2.03, 6.06, 17.36], [2.12, 3.62, 18.22], [4.18, 4.81, 17.35], [0.02, 7.22, 31.09], [-1.37, 4.81, 31.12], [-2.76, 7.22, 31.13], [-4.15, 7.22, 29.07], [-2.06, 3.61, 29.07], [-2.06, 6.02, 29.07], [0.02, 7.22, 27.05], [-1.37, 4.81, 27.02], [-2.76, 7.22, 27.02], [0.02, -0.0, 24.95], [-2.07, 3.61, 24.96], [-2.06, 6.02, 24.97], [0.03, 7.22, 22.58], [-1.31, 4.87, 22.95], [1.5, 0.02, 22.95], [-4.14, 7.22, 21.1], [-2.05, 3.6, 21.11], [-2.12, 5.98, 20.84], [0.02, 2.4, 31.09], [2.8, 7.22, 31.12], [5.58, 2.4, 31.13], [4.2, 2.4, 29.07], [2.11, 6.02, 29.07], [6.28, 1.2, 29.07], [0.02, 2.4, 27.05], [2.8, 7.22, 27.02], [5.59, 2.4, 27.02], [4.19, 2.39, 24.97], [2.1, 6.02, 24.98], [6.28, 1.2, 24.98], [0.02, 2.4, 22.81], [6.9, 0.01, 22.94], [5.56, 2.32, 22.95], [4.2, 2.47, 20.84], [2.17, 5.98, 20.85], [6.32, 1.22, 20.64], [4.19, 4.81, 31.09], [2.8, 2.4, 31.12], [1.41, 4.81, 31.13], [0.02, 4.81, 29.07], [2.11, 1.2, 29.07], [2.11, 3.61, 29.07], [4.2, 4.81, 27.05], [2.8, 2.4, 27.02], [1.41, 4.81, 27.02], [0.02, 4.81, 24.98], [2.11, 1.2, 25.0], [2.11, 3.61, 24.95], [4.2, 4.81, 22.85], [2.82, 2.31, 22.95], [1.36, 4.87, 22.94], [0.03, 4.77, 20.64], [2.08, 1.22, 20.66], [2.12, 3.6, 21.1]], "largest_force_eV_per_A": 0.009}, "notes_on_the_results": {"warnings": ["The joined cell has rearranged, moving an atom of H in AcH₂ by 1.7 Å, and another search could end elsewhere."]}, "run_times": ["structure search with the learned potential PET-MAD and D3 (102 atoms): 108 s on 16 vCPUs (Intel Xeon).", "r²SCAN+rVV10 relaxation of a slab in our DFT code, 3 runs (48 to 102 atoms): 68 to 1,345 s each on 16 vCPUs (AMD EPYC, Intel Xeon).", "r²SCAN+rVV10 single point of a slab in our DFT code, 2 runs (102 atoms): 437 to 906 s each on 60 vCPUs (AMD EPYC, Intel Xeon).", "r²SCAN+rVV10 single point of a slab in our DFT code (48 atoms): 89 s on 16 vCPUs (AMD EPYC).", "r²SCAN+rVV10 relaxation of a slab in our DFT code, 2 runs (54 atoms): 38 to 52 s each on 16 vCPUs (Intel Xeon).", "r²SCAN+rVV10 single point of a slab in our DFT code, 2 runs (54 atoms): 120 to 240 s each on 16 vCPUs (Intel Xeon).", "a step, with no result as it stopped with an error, 4 runs: 7 to 10 s each on 16 vCPUs (Intel Xeon)."]}